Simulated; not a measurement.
{"formula": "SnS", "space_group": "Cmcm", "property": "core-level shift in X-ray photoemission", "of": {"line": "Sn 3d", "reference": "white tin, in space group 141"}, "method": {"name": "r²SCAN without spin–orbit coupling, with a core electron taken out of one atom in a supercell of 48 atoms, and the valence electrons relaxed (ΔSCF). Our own script subtracts the reference crystal's result", "program": "VASP 6.6.1, with our DFT code and pydefect 0.10.1 for a charged supercell's images", "known_error": "In our tests on 31 lines of mostly covalent crystals with a gap and no oxygen or halogen, it missed the measured shifts by 0.3 eV on average, usually too high, and by about 0.9 in diamond, AlN and ZnS, while in ionic oxides most shifts were about 1 eV too high."}, "notes": ["The hole leaves the supercell charged. The screening part includes a correction of +0.12 eV for its periodic images, with the electrons' permittivity of 12.1 to 20.4 that our DFT code gives in r²SCAN.", "Counted from the valence band's top, as the known error's measurements of such crystals are too, a shift tells as much of that top as of the atom's charge. Counted from the Fermi level, as most spectra are, the line would lie higher by up to that top's real distance from the conduction band. The top is r²SCAN's, whose error differs between kinds of state, so a small shift between two crystals with unlike tops may be the functional's.", "A positive shift is a higher binding energy than the reference's. The initial-state part is from the level's depth in the ground state, and the screening part is positive where the hole is screened less well than in the reference. Satellites, vibrations and surfaces are left out.", "The level's depth is from the crystal's own cell, and the screening part from two runs of the supercell with the same settings, with the hole and without. There the hole's atom is a species of its own, and the others may have softer PAW files.", "The reference was calculated at its measured structure.", "The remaining notes are on the crystal's structure and ground state.", "A real form can lie above another if it is made at high pressure or temperature. DFT can also misrank two forms, as r²SCAN puts rutile above anatase, and hcp Co above bcc."], "caution": "The crystal's structure or ground state is in some doubt; see the notes after the results.", "values": {"binding_energy_from_the_valence_band_top_eV": 485.81, "binding_energy_shift_eV": 0.91, "initial_state_part_eV": 0.11, "screening_part_eV": 0.8, "counted_from": "the valence band's top", "reference_counted_from": "the Fermi level"}, "structure": {"cell": {"a": 4.062, "b": 11.565, "c": 4.063}, "sites": [["Sn", "4c", 0, 0.1251, 0.25], ["S", "4c", 0, 0.3476, 0.25]], "relaxed_in": "r²SCAN+rVV10", "starting_structure": "a calculated one from the Materials Project"}, "ground_state": {"method": "r²SCAN+rVV10", "program": "our DFT code", "energy_above_hull_meV_per_atom": 23, "magnetic_order": "none"}, "notes_on_the_results": {"notes": ["The remaining notes are on the crystal's structure and ground state.", "The crystal lies 23 meV per atom above another structure of this formula, a measured one (COD 8104281) in space group Pnma.", "In r²SCAN+rVV10, a gap as narrow as this crystal's is often half the real one, or less."]}, "run_times": {"this_property": ["Our DFT code, r²SCAN DFPT permittivity and Born charges with their ground state (4 atoms, 324 k-points, 324-point k-mesh for the density and further k-points of its own for the field's response): 11 s on 16 vCPUs (AMD EPYC).", "pydefect, image-charge correction: 1 s on 4 vCPUs (AMD EPYC).", "Its runs, timed or not, include those on its reference."]}}